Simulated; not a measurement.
{"formula": "Sr2MnNbO6", "space_group": "C2/c", "property": "relaxed structure and formation energy", "method": {"name": "r²SCAN+U (U = 1.7 eV on Mn)", "program": "dft", "known_error": "On oxides and halides with a U in our tests, it missed measured formation enthalpies by 0.03 eV per atom and volumes by 1% on average. Its competing phases and elements may have used any of our builds. Put on one zero, their energies agreed within 0.13 meV per atom in nine of ten, but about one magnetic run in fifty ended in another state."}, "notes": ["The hull is built from a list of measured and predicted phases of these elements, in the same method. Most of those were relaxed by a learned potential and then loosely by DFT, which in a few left the potential's cell as it was.", "The energies of the metals with a U, and of O₂, F₂ and Cl₂, each have a shift that is fitted to measured formation enthalpies.", "A label such as O1 counts that element's sites, in the structure's order.", "The formation energy is relative to fcc Sr (ferromagnetic in r²SCAN, unlike the real metal; the moments lower that metal by about 8 meV per Sr atom), Mn's fitted energy, bcc Nb and O₂'s fitted energy.", "Its gap is called direct or indirect in the zone of the magnetic cell, which is twice as large as the crystal's primitive cell and folds its bands.", "In our tests on oxides, the gap in r²SCAN with a U missed measured ones by 0.5 eV on average, and was about as often too wide as too narrow.", "r²SCAN+U can choose the wrong magnetic order, or give one to a crystal that really has none."], "caution": "Some of these results are doubtful; see the notes after them.", "values": {"formation_energy_eV_per_atom": -3.022, "energy_above_hull_meV_per_atom": 0, "band_gap_eV": 1.24, "gap_is_direct": true, "least_direct_gap_eV": 1.24, "density_g_per_cm3": 5.55, "volume_Å3_per_atom": 12.55, "magnetic_order": "antiferromagnetic", "kind_of_order_is_decided_in_this_method": true, "net_moment_μB_per_formula_unit": 0.0, "dimensions_of_bonding": 3, "is_polar": false, "nearest_neighbours_Å": {"Nb–O": 1.91, "Mn–O": 1.94, "Sr–O": 2.56}, "neighbours": {"Sr": "12 O at 2.56 to 3.13 Å [SrO₁₂ cuboctahedron]", "Mn": "6 O (4 at 1.94 and 2 at 2.18 Å) [MnO₆ octahedron, uneven bonds]", "Nb": "6 O (2 at 1.91, 2 at 1.99 and 2 at 2.05 Å) [NbO₆ octahedron, angles 87 to 94°]", "O1": "1 Nb at 1.91 Å, 1 Mn at 2.18 Å (Nb–O–Mn 165°) and 4 Sr at 2.56 to 3.04 Å", "O2": "1 Mn at 1.94 Å, 1 Nb at 2.05 Å (Mn–O–Nb 170°) and 4 Sr at 2.62 to 2.97 Å", "O3": "1 Mn at 1.94 Å, 1 Nb at 1.99 Å (Mn–O–Nb 162°) and 4 Sr at 2.56 to 3.13 Å"}, "shortest_distances_of_other_pairs_Å": {"Sr–Nb": 3.39, "Sr–Mn": 3.44, "Sr–Sr": 3.88, "Mn–Nb": 3.89}, "lowest_mixture_of_other_formulas": [{"formula": "Sr5Nb4O15", "space_group": "P-3c1", "share_of_atoms": 0.6, "formation_energy_eV_per_atom": -3.308, "structure_is_from": "the Materials Project"}, {"formula": "Sr2Mn2O5", "space_group": "Pbam", "share_of_atoms": 0.3, "formation_energy_eV_per_atom": -2.611, "structure_is_from": "the Materials Project"}, {"formula": "Mn3O4", "space_group": "I4_1/amd", "share_of_atoms": 0.058, "formation_energy_eV_per_atom": -2.061}, {"formula": "SrMnO3", "space_group": "C222_1", "share_of_atoms": 0.042, "formation_energy_eV_per_atom": -2.551, "structure_is_from": "the Materials Project"}], "energy_above_that_mixture_meV_per_atom": -28}, "structure": {"cell": {"a": 9.637, "b": 5.678, "c": 9.622, "beta": 107.59}, "sites": [["Sr", "8f", 0.1249, 0.2506, 0.6253], ["Mn", "4c", 0.25, 0.25, 0], ["Nb", "4e", 0, 0.2602, 0.25], ["O", "8f", 0.1049, 0.0307, 0.3872], ["O", "8f", 0.1144, 0.4778, 0.8832], ["O", "8f", 0.1519, 0.2729, 0.1484]], "relaxed_in": "r²SCAN+U (U = 1.7 eV on Mn)", "before_relaxation": {"source": "a calculated one from the Materials Project", "space_group": "C2/c", "cell": {"a": 9.773, "b": 5.774, "c": 9.798, "beta": 108.37}, "sites": [["Sr", "8f", 0.1254, 0.2486, 0.6257], ["Mn", "4c", 0.25, 0.25, 0], ["Nb", "4e", 0, 0.2658, 0.25], ["O", "8f", 0.1223, 0.0407, 0.3799], ["O", "8f", 0.1244, 0.4666, 0.8674], ["O", "8f", 0.128, 0.2756, 0.1247]]}}, "notes_on_the_results": {"notes": ["DFT reaches this structure both by itself and after a learned potential has taken the relaxation's first steps. No distortion of lower symmetry was looked for, except any that an order of spins or orbitals brings, so the crystal may be unstable against one.", "Through its 12 O, Sr shares faces with 6 Sr, 4 Mn and 4 Nb, and corners with 12 Sr. Through its 6 O, Mn shares faces with 8 Sr, and corners with 6 Nb. Through its 6 O, Nb shares faces with 8 Sr, and corners with 6 Mn.", "Another structure of this formula, one from the Materials Project in space group P2_1/m, lies 2 meV per atom above the crystal, which counts as a tie, and has nearly the same volume.", "Occupations of the d shells' natural orbitals, out of 1 for each spin, with U = 1.7 eV on Mn: Mn, majority 0.99 × 3, 0.98, 0.44 and minority 0.24, 0.15, 0.09, 0.07 × 2.", "The electrons with a U may settle in several states, and this is the lowest that a search found in this cell."]}, "run_times": {"relaxation_and_ground_state": ["The learned potential PET-OMat, first guess at the structure, which DFT may not use (20 atoms): 11 s on 4 vCPUs (Intel Xeon).", "r²SCAN+U single point, 8 runs (20 atoms, spin-polarised): from 19 s to 35 s (both of those: 32 k-points) on 4 vCPUs (Intel Xeon), summing to 3.5 min.", "r²SCAN+U single point, 11 runs (spin-polarised): from 9 s (40 atoms, 12 k-points, light settings) to 45 s (20 atoms, 192 k-points) on 16 vCPUs, summing to 3.8 min.", "r²SCAN+U search for the lowest filling of the orbitals, 3 runs (spin-polarised, light settings): from 26 s (20 atoms, 15 k-points) to 51 s (40 atoms, 9 k-points) on 4 vCPUs (Intel Xeon), summing to 1.7 min.", "r²SCAN+U relaxation, 2 runs (20 atoms, spin-polarised): 13 s (32 k-points, 6 steps) and 26 s (24 k-points, 7 steps) on 16 vCPUs.", "r²SCAN+U single point with band energies, 2 runs (40 atoms, 96 k-points, spin-polarised): 43 s (bands at 31 k-points) and 74 s (bands at 74 k-points) on 16 vCPUs (AMD EPYC).", "Together these used 2.1 vCPU-hours."]}}